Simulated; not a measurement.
{"formula": "YF3", "space_group": "P6_3/m", "property": "point defect", "of": {"defect": "interstitial H"}, "method": {"name": "r²SCAN supercell at one k-point, searched from several starting structures in PBEsol, corrected for its size, and set against HSE06's band edges", "program": "VASP 6.6.1, with our DFT code for the band edges and the permittivity, and pydefect 0.10.1 for the correction", "known_error": "Hydrogen's levels were 0.07 eV from measured ones on average in eight semiconductors, though in wide gaps it came out deep where a shallow state is also seen; formation energies were 0.5 eV off for Schottky and Frenkel pairs, nearly all in halides, and a like calculation of neutral oxygen vacancies was 0.8 eV off."}, "notes": ["Charges from +1 to −1 were calculated, in a supercell of 72 atoms whose images lie 10.2 Å apart. There, at one mean-value k-point, away from Γ, VASP relaxed ten defect structures with PBEsol, and then, with r²SCAN, the best at each charge that the defect held. A relaxation stops, often at its first step in the second functional, once it is predicted to gain under 4 meV more in the first or 8 meV in the second, and that gain is counted. One that runs out of steps may have up to 50 meV left. The size correction (after Kumagai and Oba) uses a static permittivity of 6.4 to 9.0 by axis.", "The remaining notes are on the crystal's structure and ground state.", "The gap of a halide in r²SCAN is typically 25 to 35% too narrow, by our tests."], "caution": "Some of these results are doubtful; see the notes after them.", "structure": {"cell": {"a": 5.872, "c": 3.576}, "sites": [["Y", "2c", "1/3", "2/3", 0.25], ["F", "6h", 0.4053, 0.0855, 0.25]], "relaxed_in": "r²SCAN", "starting_structure": "a calculated one from the Open Quantum Materials Database"}, "values": {"host_band_gap_eV": 10.43, "stable_charges": [1, 0, -1], "transition_levels": [{"charges": "+1/0", "above_valence_band_eV": 6.6, "below_conduction_band_eV": 3.83}, {"charges": "0/-1", "above_valence_band_eV": 7.33, "below_conduction_band_eV": 3.1}], "formation_energy_with_fermi_level_at_valence_band_top_eV": {"+1": -3.39, "0": 3.2, "-1": 10.54}, "formation_energy_with_fermi_level_in_mid_gap_eV": 1.82, "growth_for_these_energies": {"favours_the_defect": "most", "chemical_potentials_from_elements_at_0_K_eV": {"H": -0.71}, "in_equilibrium_with": ["H₂ gas at 1000 K and 1 bar"]}, "unpaired_electrons": {"+1": 0, "0": 1, "-1": 0}, "capture_of_a_carrier": {"charge_before": 0, "captures": "hole", "zero_phonon_line_eV": 6.6, "relaxation_energy_eV": 4.92, "mean_phonon_energy_meV": null, "huang_rhys_factor": null, "classical_barrier_to_nonradiative_capture_eV": null, "emission_peak_if_radiative_eV": 1.68, "emission_width_at_300_K_eV": 1.22}}, "ground_state": {"method": "r²SCAN", "program": "our DFT code", "energy_above_hull_meV_per_atom": 18, "magnetic_order": "none"}, "notes_on_the_results": {"notes": ["Aligned by the mean electrostatic potential, HSE06's valence-band top lies 1.07 eV below r²SCAN's, and its conduction-band bottom 0.45 eV above r²SCAN's, whose gap is 8.91 eV with the supercell's settings. Unless it is said below, a deep level stays put while those edges move, so its depth changes by that edge's shift.", "At a charge of +1, it has 2 F at 1.11 to 1.22 Å. At a charge of 0, with one unpaired electron and 81% of the atoms' spin on one H, it has 3 F at 2.23 Å. At a charge of −1, it has 3 Y at 2.03 to 2.15 Å and 5 F at 2.03 to 2.42 Å, and one F atom has moved 1.3 Å away from it.", "At a charge of 0 the defect can capture a hole from the valence-band top, which frees 6.60 eV. The atoms then rearrange, by 6.2 amu^½ Å in mass-weighted distance, and give 4.92 eV to phonons, so the emission peaks at 1.68 eV. Of that relaxation, 0.60 eV is the correction for the cell's size, mostly for the ions' polarisation beyond it. The motion and its forces are only those within the cell. An atom moves by 1.5 Å or more, so that distance is too long if a like site lies nearer. By the forces that set off that motion, the phonons' mean energy is 20 meV, and so the Huang–Rhys factor is 240. That makes the band 0.75 eV wide at half its height in the cold, and 1.22 eV at 300 K. The two states' parabolas cross 0.14 eV up, which is the classical barrier to capture without light. Any error in HSE06's gap passes into these energies. One pair of parabolas doesn't describe so long a move, so the phonons' energy, the Huang–Rhys factor and the barrier can't be trusted. The hole is taken from its band's edge, though by this method it first traps itself in this crystal, by 1.77 eV, which would lower the zero-phonon line by as much. In our tests in GaN, this method's emission peaks were 0.15 to 0.9 eV too low.", "In r²SCAN the lowest state at a charge of −1 came from the proton's own structure, and lies 0.23 eV below the best from the other starting structures.", "H₂ is taken as no richer than at 1000 K and 1 bar, and all else is at 0 K. Steam and hydrogen's other gaseous compounds are counted only as solids at 0 K, so in a crystal that hydrogen reduces easily the true formation energy is higher. With the Fermi level less than 3.39 eV above the valence-band top its energy is below zero, so it would form until it had pushed the Fermi level back.", "Only the nearest neighbours are listed, so longer bonds may be left out. HSE06 often makes so wide a gap too narrow, by a few tenths of an eV or, in the widest, by over 2 eV, so levels may lie further from one edge or both than is given, and one just inside the true gap may be missed. The edges' error also passes into the formation energies of charged states, and of those with a shallow or localised carrier.", "The remaining notes are on the crystal's structure and ground state.", "The crystal lies 18 meV per atom above another structure of this formula, a measured one (COD 4124705) in space group Pnma."]}, "run_times": {"this_property": ["Our DFT code, r²SCAN single point (8 atoms, 112 k-points): 5 s on 4 vCPUs (AMD EPYC).", "Our DFT code, HSE06 single point with band energies (8 atoms, 96 k-points, bands at 1 k-point): 14 s on 16 vCPUs (AMD EPYC).", "Our DFT code, r²SCAN single point with band energies (8 atoms, 200 k-points, bands at 4 k-points): 6 s on 4 vCPUs (AMD EPYC).", "Our DFT code, r²SCAN DFPT Γ-point phonons, permittivity and Born charges with their ground state (8 atoms, 112 k-points, further k-points of its own for the field's response): 13 s on 16 vCPUs (AMD EPYC).", "pydefect, finite-size charge corrections, 13 runs: 2 to 4 s each on 4 vCPUs (AMD EPYC), summing to 34 s.", "Its runs, timed or not, include those on the perfect crystal, and any on an element, but not those behind its hull of competing phases."]}}